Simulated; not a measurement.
{"formula": "BiOF", "space_group": "P2_1/c", "property": "spin–orbit splittings at the band edges", "method": {"name": "r²SCAN with spin–orbit coupling", "program": "dft", "known_error": "In our tests on 11 semiconductors with no atom heavier than tellurium, r²SCAN's split-off energies were typically 5% under the measured ones (in Carrier and Wei, arXiv:cond-mat/0403409), while its gaps are usually too narrow, and its spin splittings have had only one test against measurement (Sakano et al., arXiv:1205.3005)."}, "notes": ["The bands, and so the gap, were made self-consistent with spin–orbit coupling, with no atom moved.", "The crystal has an inversion, which with time reversal keeps every level twofold, so no band's spins are split.", "Coordinates of k are in the reciprocal axes of the conventional cell.", "The remaining notes are on the crystal's structure and ground state.", "With spin–orbit coupling a gap in r²SCAN is usually too narrow, so it needn't be nearer the real one than the gap without."], "caution": "The crystal's structure or ground state is in some doubt; see the notes after the results.", "structure": {"cell": {"a": 5.757, "b": 5.926, "c": 5.933, "beta": 95.8}, "sites": [["Bi", "4e", 0.2403, 0.0436, 0.1965], ["O", "4e", 0.0744, 0.1712, 0.8751], ["F", "4e", 0.4415, 0.7332, 0.4759]], "relaxed_in": "r²SCAN", "starting_structure": "a calculated one from the Alexandria database"}, "values": {"r²SCAN_gap_without_the_coupling_eV": 3.74, "r²SCAN_gap_with_the_coupling_eV": 3.24, "valence_top_at": "near k = (0.02, 0.15, −0.25)", "conduction_bottom_at": "near k = (0.06, 0.01, −0.08)", "valence_spin_splitting_meV": 0, "valence_spin_splitting_coefficient_α_eV_Å": 0, "conduction_spin_splitting_meV": 0, "conduction_spin_splitting_coefficient_α_eV_Å": 0}, "measured": ["Measured on BiOF (P4/nmm): band gap 3.4 eV.", "Measured on BiOF (matlockite (PbFCl) type, P4/nmm): band gap 3.6 eV.", "Measured on BiOF (P4/nmm): band gap 3.93 eV (powder, diffuse reflectance)."], "ground_state": {"method": "r²SCAN", "program": "dft", "energy_above_hull_meV_per_atom": 30, "magnetic_order": "none"}, "notes_on_the_results": {"notes": ["Without the coupling, neither edge is a threefold level that lies clear of the other bands, so no split-off energy is given.", "The remaining notes are on the crystal's structure and ground state.", "The crystal lies 30 meV per atom above another structure of this formula, one built by analogy with a form of ScOF, in space group Pbcm.", "Another structure of this formula, a measured one (COD 1008842) in space group P4/nmm, lies 28 meV per atom below the crystal.", "Without spin–orbit coupling, a wide gap in r²SCAN of an oxide of Bi is typically within about 10% of the measured edge of absorption."]}, "run_times": {"this_property": ["r²SCAN+SOC single point with band energies (12 atoms, 48 k-points, with a search for the band edges over many further k-points): 9 s on 16 vCPUs (AMD EPYC)."]}}